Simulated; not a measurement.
{"film": "amorphous sp²-bonded BN", "guest": "Cr", "charge": "+1", "method": "Plane-wave PAW DFT in our DFT code, at Γ, in fixed periodic cells with one added atom of the guest. Many starts were proposed by a learned potential, and r²SCAN found every structure here, with a cutoff of 330 eV, coarse grids and a held total spin. Energies are single points at those structures, with a free spin and the program's search for lower electronic states, in r²SCAN, r²SCAN+rVV10 and PBEsol at 570 eV, and in HSE06 and DD-PBE0 at 510 eV. (The cutoffs are smooth, and the program's warnings quote their upper ends, 10% higher.) Another method may prefer another site, spin or path than r²SCAN's. DD-PBE0 is PBE0 with 1/ε∞ of exact exchange, here 0.27. A full shell with a wide gap was tested for a magnetic state only in r²SCAN. There is no spin–orbit coupling, and no thermal or zero-point term. A cell's highest filled and lowest empty Kohn–Sham levels are given where they lie at the guest, shifted for its images, which can put them outside the gap.", "cells": "The film is modelled by 5 periodic cells, with no surface, which were chosen from 12 for a low energy and a wide gap. Each was built from chosen groups, with no dangling bond, by Wooten, Winer and Weaire's bond switching on our own rough springs, at a chosen 2.1 g/cm³, so its chemistry is assumed, and a deposited film has more defects. The learned potential PET-MAD-S 1.6 then relaxed each, with or without a brief anneal, and kept whichever of 20 or more local disturbances lowered it, and r²SCAN+rVV10 relaxed it to zero stress. This record uses 3 of them.", "check_against_measurements": "This film and charge haven't been checked. In the method's main check, which it missed, singly charged ions' barriers in SiO₂ and As₂Se₃ were about a quarter too low. Six looser comparisons were from 56% too low to 31% too high, and four disputed or doubtful measurements were missed by factors of 2 to 9.", "known_errors": "Cells' barriers scatter by a median 21% of their mean. A missed chain leaves a barrier too high, and a missed site too low. Searched twice as hard from another seed, 11 barriers under 2.8 eV moved by a mean of 7% (37% at worst). Higher ones are usually too high: 11 moved by a mean of 12% (39% at worst), mostly downwards. The RPA, at r²SCAN's structures, differed from 113 full shells' barriers by a mean of 4%, and VASP's r²SCAN from 14 barriers by 1%. In cells four times as large, 9 barriers at charge +1 moved by a mean of 1.4%, and 3 other saddles weren't found again. Real films have rarer and deeper traps, and other defects, than a few small cells do.", "film_alone": {"atoms_in_a_cell": {"B": 66, "N": 66}, "density_g_per_cm3": 2.14, "r²SCAN_permittivity_at_Γ_as_a_median_of_three_cells": {"static": 5.74, "optical": 3.69}, "gap_at_Γ_eV": {"r²SCAN": 2.53, "r²SCAN+rVV10": 2.5, "PBEsol": 1.99, "HSE06": 3.39, "DD-PBE0": 4.33}, "flaws_summed_over_these_cells": {"B with 4 bonds": 2}}, "definitions": "A cell's barrier is the highest top on the lowest chain of hops found that takes the guest from its lowest site to a site at least 10 Å away, and counts from the lowest site. The search, in r²SCAN, pulled the guest from the low sites in many directions, ran elastic bands between some of them, converged the saddles that mattered, and relaxed to both sides of each. The other methods were run only at the first site and r²SCAN's one or two highest tops, so they can miss their own highest. It's that atom's own barrier, with no field and no other defect. The charge is the whole cell's, and the barrier has no correction for its images. The film's strain energy is that of its atoms as they stand, with the guest taken away, over the untouched film. Its lasting change compares the last site with the first, each emptied and relaxed. Two of the film's atoms count as bonded up to 0.33 Å over their covalent radii's sum, unless both are Si, Ge, B or P and they share two or more N, O or C neighbours. A bond is listed as broken or made only if their distance also changes by over 0.5 Å, and a metal's contacts with metals, Si or Ge aren't listed.", "mean_barrier_eV": {"r²SCAN": 2.24, "r²SCAN+rVV10": 2.25, "PBEsol": 2.05, "HSE06": 2.09, "DD-PBE0": 2.09}, "methods_spread_percent_of_r²SCAN's": 9, "methods_agree_on_the_cells'_order": true, "rates": {"about": "log₁₀ of the rate a second of such a move, from each method's mean barrier, with an assumed prefactor of 10¹³ a second, no field, and the film and the charge unchanged. An error of 0.2 eV is 1.5 powers of ten at 400 °C.", "100 °C": {"r²SCAN": -17.3, "r²SCAN+rVV10": -17.4, "PBEsol": -14.7, "HSE06": -15.2, "DD-PBE0": -15.2, "r²SCAN's_slowest_and_fastest_cells": [-21.4, -10.8]}, "400 °C": {"r²SCAN": -3.8, "r²SCAN+rVV10": -3.8, "PBEsol": -2.3, "HSE06": -2.6, "DD-PBE0": -2.6, "r²SCAN's_slowest_and_fastest_cells": [-6.1, -0.2]}}, "by_cell": {"cell 1": {"search": "5 paths that a learned potential proposed, 214 pulls (2 of them drawing together atoms of the film that had lost a bond) and 22 bands met 135 sites and 34 converged saddles, in 17,494 force calls, of which the last 4,087 gained little or nothing.", "barrier_eV": {"r²SCAN": 2.41, "r²SCAN+rVV10": 2.38, "PBEsol": 2.08, "HSE06": 2.21, "DD-PBE0": 2.21}, "r²SCAN": {"lowest_site": {"film's_bonds_changed": {"broken": {"B–N": 1}, "made": {"B–N": 1}}, "neighbours_Å": "N 1.89, B 2.12, N 2.14, N 2.16, N 2.18, B 2.37", "guest's_Bader_charge_e": 1.31, "cell's_moment_μB": 3.0, "guest's_Hirshfeld_moment_μB": 2.75, "highest_filled_level": {"over_the_film's_valence_edge_eV": -0.09, "share_on_the_guest": 0.56}, "lowest_empty_level": {"over_the_film's_valence_edge_eV": 1.7, "share_on_the_guest": 0.35}, "film's_strain_energy_eV": 3.35, "atoms_within_3.6_Å_of_the_guest_xyz": "N -1.24 -1.42 0.18; B 1.78 -1.10 0.37; N -0.74 2.01 -0.07; N -0.24 0.76 2.01; N -0.21 -1.02 -1.92; B -1.25 1.55 1.28; B 1.25 -1.25 -1.80; B -1.06 -2.02 -1.12; B -0.92 -2.21 1.33; B 1.00 1.63 2.05; N 1.92 -1.98 -0.77; B 0.34 2.93 0.13; B -0.44 -0.09 -3.04; B -1.63 2.32 -1.19; B -0.44 -0.32 3.04; N 0.38 1.13 -3.02; N -0.73 -1.70 2.71; N 2.86 -1.06 1.34; N 2.35 1.24 2.14; N 2.70 2.09 -0.25; N 0.74 3.01 1.57; B 1.76 0.89 -2.86; N 2.12 -0.54 -2.76; N -2.61 1.76 1.60"}, "highest_top": {"distance_from_the_lowest_site_Å": 6.9, "film's_bonds_changed_since_then": {"broken": {"B–N": 3}, "made": {"B–N": 3}}, "neighbours_Å": "N 2.09, B 2.12, N 2.28, B 2.32, N 2.42, N 2.42, N 2.43, N 2.43, B 2.52", "guest's_Bader_charge_e": 1.21, "cell's_moment_μB": 3.0, "guest's_Hirshfeld_moment_μB": 3.0, "highest_filled_level": {"over_the_film's_valence_edge_eV": 0.31, "share_on_the_guest": 0.31}, "lowest_empty_level": {"over_the_film's_valence_edge_eV": 0.98, "share_on_the_guest": 0.71}, "film's_strain_energy_eV": 0.83, "atoms_within_3.6_Å_of_the_guest_xyz": "N -1.27 0.04 1.66; B -0.03 -0.70 2.00; N 1.29 0.12 1.88; B -0.43 -0.29 -2.26; N -1.31 0.81 -1.86; N 1.74 1.66 -0.28; N 0.23 -2.42 -0.09; N 1.03 0.00 -2.20; B 2.18 0.84 0.94; B 1.29 1.39 -1.65; B -2.47 0.20 0.80; B -0.93 -2.29 -0.98; N -0.94 -1.67 -2.28; N -2.65 1.44 0.08; B -2.67 0.70 -1.22; B -0.18 -2.96 1.29; N -0.16 -2.11 2.45; B -1.85 2.66 0.14; N -3.43 -0.83 0.59; N -2.20 -2.80 -0.43"}, "hops": [{"top_eV": 1.72, "top_is": "the highest point of a pull or a band, as no saddle converged", "neighbours_at_the_top_Å": "N 2.02, N 2.11, N 2.29, B 2.31, N 2.44, B 2.56, N 2.58", "next_site_eV": 1.38, "neighbours_there_Å": "N 2.06, N 2.15, N 2.29, B 2.31, N 2.42, B 2.50, B 2.70", "guest_moves_Å": 1.3, "film's_largest_move_Å": 1.3}, {"top_eV": 1.81, "neighbours_at_the_top_Å": "N 2.10, N 2.13, B 2.27, N 2.33, B 2.42, B 2.56, N 2.63", "next_site_eV": 0.24, "neighbours_there_Å": "N 2.03, N 2.05, N 2.08, N 2.11, N 2.52", "guest_moves_Å": 3.1, "film's_largest_move_Å": 1.0, "lesser_sites_passed": 3}, {"top_eV": 1.76, "neighbours_at_the_top_Å": "N 2.08, B 2.12, N 2.12, N 2.67, B 2.73", "next_site_eV": 1.38, "neighbours_there_Å": "B 2.05, N 2.07, N 2.08, N 2.18, N 2.27", "guest_moves_Å": 3.2, "film's_largest_move_Å": 0.2, "lesser_sites_passed": 1}, {"top_eV": 2.41, "neighbours_at_the_top_Å": "N 2.09, B 2.12, N 2.28, B 2.32, N 2.42, N 2.42, N 2.43, N 2.43, B 2.52", "next_site_eV": 1.31, "neighbours_there_Å": "N 2.01, B 2.03, N 2.08, N 2.15, N 2.22, B 2.32", "guest_moves_Å": 2.8, "film's_largest_move_Å": 0.2, "lesser_sites_passed": 1}, {"top_eV": 1.58, "neighbours_at_the_top_Å": "N 1.98, N 2.13, B 2.18, B 2.38, N 2.54", "next_site_eV": 1.29, "neighbours_there_Å": "N 2.03, N 2.12, B 2.15, N 2.30, N 2.68, B 2.68", "guest_moves_Å": 2.6, "film's_largest_move_Å": 0.3, "lesser_sites_passed": 2}, {"top_eV": 1.73, "neighbours_at_the_top_Å": "B 1.98, N 2.05, N 2.09, N 2.15, N 2.45", "next_site_eV": 1.64, "neighbours_there_Å": "N 1.96, B 2.04, N 2.08, N 2.13", "guest_moves_Å": 1.4, "film's_largest_move_Å": 0.2}], "film's_bonds_changed_at_the_end": {"broken": {"B–N": 3}, "made": {"B–N": 3}}, "lasting_change_in_the_film_eV": -0.04}}, "cell 2": {"search": "13 paths that a learned potential proposed, 239 pulls (3 of them drawing together atoms of the film that had lost a bond) and 13 bands met 85 sites and 44 converged saddles, in 15,834 force calls, of which the last 4,172 gained little or nothing.", "barrier_eV": {"r²SCAN": 1.76, "r²SCAN+rVV10": 1.79, "PBEsol": 1.48, "HSE06": 1.63, "DD-PBE0": 1.64}, "r²SCAN": {"lowest_site": {"film's_bonds_changed": {"broken": {"B–N": 2}, "made": {"B–N": 2}}, "neighbours_Å": "N 2.11, N 2.31, N 2.39", "guest's_Bader_charge_e": 0.94, "cell's_moment_μB": 5.0, "guest's_Hirshfeld_moment_μB": 4.33, "highest_filled_level": {"over_the_film's_valence_edge_eV": 1.64, "share_on_the_guest": 0.69}, "film's_strain_energy_eV": -2.09, "atoms_within_3.6_Å_of_the_guest_xyz": "N -0.66 -1.89 0.65; N -0.47 0.75 2.13; N 0.63 -0.17 -2.29; N 1.59 -2.20 -0.04; B -1.54 1.61 1.60; B 0.51 -2.60 0.87; B -0.21 -1.39 -2.45; B -0.01 1.05 -2.81; B 2.13 -0.18 -2.23; B 1.64 -2.26 -1.44; N -1.42 1.13 -2.60; B -1.81 -2.53 1.07; B 0.61 0.94 3.10; B -0.86 -0.26 3.18; N -2.83 0.89 1.52; B -2.72 -0.54 1.88; B 2.79 -1.80 0.64; B -2.24 -0.05 -2.53; N 3.15 -0.56 1.21; N 0.45 -2.63 -2.23; N -1.60 -1.30 -2.85; B 3.41 0.75 0.60; B 1.82 2.53 1.75"}, "highest_top": {"distance_from_the_lowest_site_Å": 5.1, "film's_bonds_changed_since_then": {"made": {"B–N": 1}}, "neighbours_Å": "B 2.35, N 2.41, N 2.51, N 2.56, B 2.58, B 2.59", "guest's_Bader_charge_e": 0.95, "cell's_moment_μB": 5.0, "guest's_Hirshfeld_moment_μB": 4.33, "highest_filled_level": {"over_the_film's_valence_edge_eV": -0.12, "share_on_the_guest": 0.7}, "film's_strain_energy_eV": -2.42, "atoms_within_3.6_Å_of_the_guest_xyz": "B -0.23 0.82 2.19; N -1.59 1.73 -0.56; N 1.09 -0.44 -2.22; N -0.22 -0.71 2.45; B -0.31 -0.22 -2.55; B 1.52 -1.56 -1.40; B -0.61 2.04 -1.51; N 1.08 1.35 2.18; N -2.73 -0.46 -0.64; B 1.06 -1.51 2.22; N -1.29 1.89 1.92; N -0.64 1.18 -2.69; N 0.56 -2.67 -1.36; B -2.23 -1.51 -1.51; B -1.70 2.53 0.67; N -1.19 -1.37 -2.54; B -2.89 0.99 -0.80; B -3.03 -0.84 0.72; B 2.31 0.58 2.39; N 2.83 -1.68 -0.88; N 2.36 -0.89 2.32; B 1.86 0.71 -2.80; N 2.37 1.72 -1.87; N 0.31 3.19 -1.39; B -0.28 -2.52 -2.51"}, "hops": [{"top_eV": 0.31, "neighbours_at_the_top_Å": "N 2.03, B 2.36, N 2.46, N 2.52", "next_site_eV": 0.14, "neighbours_there_Å": "N 2.01, N 2.13, N 2.33", "guest_moves_Å": 2.3, "film's_largest_move_Å": 0.4, "lesser_sites_passed": 1}, {"top_eV": 1.76, "neighbours_at_the_top_Å": "B 2.35, N 2.41, N 2.51, N 2.56, B 2.58, B 2.59", "next_site_eV": 1.03, "neighbours_there_Å": "N 2.15, N 2.22, N 2.25, N 2.45", "guest_moves_Å": 5.1, "film's_largest_move_Å": 0.9, "lesser_sites_passed": 2}, {"top_eV": 1.43, "neighbours_at_the_top_Å": "N 2.36, B 2.37, N 2.39, N 2.47, B 2.79", "next_site_eV": 0.74, "neighbours_there_Å": "B 2.29, N 2.30, N 2.31, N 2.34, B 2.37", "guest_moves_Å": 3.7, "film's_largest_move_Å": 0.2, "lesser_sites_passed": 1}], "film's_bonds_changed_at_the_end": {"made": {"B–N": 1}}, "lasting_change_in_the_film_eV": -0.17}}, "cell 3": {"search": "9 paths that a learned potential proposed, 245 pulls (30 of them drawing together atoms of the film that had lost a bond) and 10 bands met 159 sites and 32 converged saddles, in 15,306 force calls, of which the last 4,038 gained little or nothing.", "barrier_eV": {"r²SCAN": 2.55, "r²SCAN+rVV10": 2.57, "PBEsol": 2.6, "HSE06": 2.41, "DD-PBE0": 2.41}, "r²SCAN": {"lowest_site": {"film's_bonds_changed": {"broken": {"B–N": 3}, "made": {"B–N": 5}}, "neighbours_Å": "N 1.98, N 1.98, N 2.11, N 2.14, B 2.15, B 2.43, N 2.59", "guest's_Bader_charge_e": 1.28, "cell's_moment_μB": 3.0, "guest's_Hirshfeld_moment_μB": 2.96, "highest_filled_level": {"over_the_film's_valence_edge_eV": -0.41, "share_on_the_guest": 0.14}, "lowest_empty_level": {"over_the_film's_valence_edge_eV": 1.72, "share_on_the_guest": 0.35}, "film's_strain_energy_eV": -0.32, "atoms_within_3.6_Å_of_the_guest_xyz": "N 0.83 -1.04 -1.46; N 0.02 -1.87 0.65; N -1.07 1.54 0.97; N 0.73 1.91 -0.62; B -0.74 1.97 -0.45; B 0.62 -2.27 -0.52; B -2.13 -0.05 -1.16; B -2.11 0.57 1.34; N -2.56 -0.29 0.27; B 1.74 2.03 0.43; B -0.12 1.78 2.05; B 2.12 -0.36 -1.67; B -0.33 -1.42 -2.38; N 1.28 1.84 1.81; N -1.70 -1.11 -2.10; B -0.81 -2.35 1.70; B 1.16 1.92 -2.02; N 2.00 0.87 -2.47; N -1.63 2.76 -1.29; B -2.99 -1.48 1.01"}, "highest_top": {"distance_from_the_lowest_site_Å": 2.1, "film's_bonds_changed_since_then": "none", "neighbours_Å": "N 1.93, N 2.04, N 2.10, N 2.15, N 2.27, B 2.31, B 2.39", "guest's_Bader_charge_e": 1.3, "cell's_moment_μB": 5.0, "guest's_Hirshfeld_moment_μB": 3.35, "highest_filled_level": {"over_the_film's_valence_edge_eV": 0.37, "share_on_the_guest": 0.52}, "film's_strain_energy_eV": -0.06, "atoms_within_3.6_Å_of_the_guest_xyz": "N 1.35 -1.02 0.92; N -1.03 -0.78 1.57; N -1.42 1.50 0.38; N -0.52 0.64 -1.98; B 0.52 -0.82 1.99; B 2.06 -0.83 -0.26; N 1.95 0.54 -1.02; B -1.90 0.39 1.26; B 0.90 0.25 -2.11; B -1.14 1.75 -1.16; B -0.84 2.32 1.46; B -1.52 -0.18 -2.70; N 2.42 -1.89 -1.18; B -1.99 -1.93 1.92; N 1.15 -0.77 -3.08; N 0.21 3.23 1.11; N 0.86 -0.43 3.33"}, "hops": [{"top_eV": 2.55, "neighbours_at_the_top_Å": "N 1.93, N 2.04, N 2.10, N 2.15, N 2.27, B 2.31, B 2.39", "next_site_eV": 0.73, "neighbours_there_Å": "N 1.92, N 2.14, N 2.17", "guest_moves_Å": 3.8, "film's_largest_move_Å": 0.5, "lesser_sites_passed": 1}, {"top_eV": 2.01, "neighbours_at_the_top_Å": "N 2.14", "next_site_eV": 1.25, "neighbours_there_Å": "N 2.01, N 2.10", "guest_moves_Å": 3.4, "film's_largest_move_Å": 0.5, "lesser_sites_passed": 1}, {"top_eV": 1.54, "top_is": "the highest point of a pull or a band, as no saddle converged", "neighbours_at_the_top_Å": "N 1.98, B 2.24, N 2.32, N 2.42", "next_site_eV": 1.24, "neighbours_there_Å": "B 2.06, N 2.07, N 2.10, N 2.36", "guest_moves_Å": 2.0, "film's_largest_move_Å": 0.4}, {"top_eV": 2.09, "neighbours_at_the_top_Å": "N 2.06, N 2.16, N 2.33, B 2.44, B 2.59", "next_site_eV": 2.05, "neighbours_there_Å": "N 2.06, N 2.17, N 2.18, B 2.26, N 2.27, B 2.27, B 2.30, N 2.64", "guest_moves_Å": 3.4, "film's_largest_move_Å": 0.3, "lesser_sites_passed": 1}], "film's_bonds_changed_at_the_end": "none", "lasting_change_in_the_film_eV": 0.0}}}, "doubts": ["Some of these results are doubtful; see the notes after them."], "notes_on_the_results": {"doubts": ["At the highest top in cell 1, the state in HSE06 and DD-PBE0 has a moment of about 5 μB, but the structure was found with 3.", "At the highest top in cell 1, the program questions the state or energy in r²SCAN, r²SCAN+rVV10 and PBEsol (changed_orbitals).", "At the highest top in cell 3, the state in r²SCAN, r²SCAN+rVV10, HSE06 and DD-PBE0 has a moment of about 5 μB, but the structure was found with 3."]}, "run_times": ["further relaxations at one charge, in r²SCAN at the searches' cutoff, in our DFT code, 3 runs (133 atoms): 98 to 243 s each on one H100.", "a stretch of the search for hops, in r²SCAN at the searches' cutoff, in our DFT code, 6 runs (133 atoms): 611 to 2,209 s each on one H100.", "searches for saddles and their ends with a learned potential, and not DFT, 6 runs (133 atoms): 135 to 483 s each on one shared H100.", "saddles from proposed paths, in r²SCAN at the searches' cutoff, in our DFT code, 3 runs (133 atoms): 399 to 567 s each on one H100.", "bands that could complete a lower chain, in r²SCAN at the searches' cutoff, in our DFT code, 3 runs (133 atoms): 63 to 106 s each on one H100.", "single points in r²SCAN, with the search for lower states, in our DFT code, 11 runs (132 to 133 atoms): 80 to 952 s each on 8 vCPUs (AMD EPYC 9755).", "single points in r²SCAN, then r²SCAN+rVV10, then PBEsol, with the search for lower states, in our DFT code, 6 runs (133 atoms): 180 to 540 s each on 8 vCPUs (AMD EPYC 9755).", "single points in HSE06, then DD-PBE0, with the search for lower states, in our DFT code, 6 runs (133 atoms): 27 to 37 s each on one H100.", "relaxations of the film with the guest taken out, in r²SCAN at the searches' cutoff, in our DFT code, 3 runs (132 atoms): 278 to 374 s each on 4 vCPUs (AMD EPYC 9755)."]}